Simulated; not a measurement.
{"formula": "LiGaCl4", "space_group": "I-4", "property": "orbital make-up of the electronic states", "method": {"name": "r²SCAN+rVV10, with Löwdin's projections of the states", "program": "our DFT code", "known_error": "In our tests on 61 crystals, our DFT code and VASP agreed within 0.05 eV on a centre and 1 point on a share nine times in ten, but another choice of orbitals often changes a share by 10 to 60% of itself, and typically moves a centre by 0.1 eV, or by 0.3 for an early metal's d and 0.7 for a metal's p."}, "notes": ["Our DFT code projects the states on free atoms' orbitals, made orthogonal by Löwdin's method, and our own script averages over energy, so counts and shares are approximate.", "A shell's centre is the mean energy of the middle 80% of its filled states, over all its element's atoms, and its marks are the means around their 10% and 90% points. Its count includes its share of the bonds, so a formally empty shell has one too.", "Energies are from the valence-band top, and states are counted down to −17 eV. A shell may have gaps between its marks, so its centre is a mean and needn't be a level. Weight in a distant band can pull a mark far out, and the centre too.", "The shares of the highest filled and the lowest empty state are means over any states that are degenerate with them. Those within 0.3 eV can differ, since a flatter band nearby can outweigh that state.", "The rest of the states lies in shells that aren't named, such as most elements' outer s, or in no orbital, as between the atoms. Most metals' empty p shells aren't projected on, so their neighbours' counts and shares take in part of that weight.", "The remaining notes are on the crystal's structure and ground state.", "The gap of a halide in r²SCAN+rVV10 is typically 25 to 35% too narrow, by our tests."], "caution": "The crystal's structure or ground state is in some doubt; see the notes after the results.", "structure": {"cell": {"a": 5.393, "c": 10.28}, "sites": [["Li", "2a", 0, 0, 0], ["Ga", "2c", 0, 0.5, 0.25], ["Cl", "8g", 0.2412, 0.271, 0.1281]], "relaxed_in": "r²SCAN+rVV10", "starting_structure": "a calculated one from the Open Quantum Materials Database"}, "values": {"filled_shells": {"Ga 4s": {"electrons_per_atom": 0.8, "centre_eV": -7.21, "lower_mark_eV": -14.1, "upper_mark_eV": -4.8}, "Ga 4p": {"electrons_per_atom": 1.5, "centre_eV": null, "lower_mark_eV": null, "upper_mark_eV": -1.9}, "Cl 3p": {"electrons_per_atom": 5.5, "centre_eV": -1.12, "lower_mark_eV": -3.1, "upper_mark_eV": -0.1}}, "shares_within_0.3_eV_of_the_valence_band_top_percent": {"Cl 3p": 99, "the rest": 1}, "shares_within_0.3_eV_of_the_conduction_band_bottom_percent": {"Ga 4s": 39, "Cl 3p": 28, "Ga 4p": 1, "the rest": 32}, "shares_of_the_highest_filled_state_percent": {"Cl 3p": 99}, "shares_of_the_lowest_empty_state_percent": {"Ga 4s": 36, "Cl 3p": 25, "the rest": 39}}, "ground_state": {"method": "r²SCAN+rVV10", "program": "our DFT code", "energy_above_hull_meV_per_atom": 6, "magnetic_order": "none"}, "notes_on_the_results": {"notes": ["Part of Ga 4p lies far down, among the s bands, which pull its lower mark down to −14.2 eV, and can pull its centre too, which comes out at −6.40 eV, so neither is given as a value.", "The remaining notes are on the crystal's structure and ground state.", "The crystal lies 6 meV per atom above another structure of this formula, one from the Materials Project in space group P2_1/c."]}, "run_times": {"this_property": ["Our DFT code, r²SCAN+rVV10 single point with density of states (6 atoms, 6×6×6 k-mesh, 12×12×12 k-mesh for the density of states): 18 s on 16 vCPUs (Intel Xeon)."]}}